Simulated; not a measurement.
{"formula": "RbTmS2", "space_group": "R-3m", "property": "Bader charges", "method": {"name": "r²SCAN+rVV10, with Bader's analysis of the density", "program": "our DFT code", "known_error": "In our tests on ten compounds of lanthanides with 4f in the core, our DFT code's charge on the lanthanide was 0.03 to 0.08 e higher than VASP's, and no other element's differed by more."}, "notes": ["A Bader charge is not an oxidation state: in a salt it's usually smaller, and in an alloy it also counts how the atoms share the space.", "Our own script averages the atoms' charges, and gives any maximum of the density on a bond between two like atoms of a non-metal or metalloid to those atoms.", "The remaining notes are on the crystal's structure and ground state.", "Tm is calculated as trivalent, with its 4f electrons held in the core, so their moment and levels are left out. Its PAW file is pslibrary's, regenerated with an added f projector that was set by agreement with VASP.", "The gap in r²SCAN+rVV10 is usually too narrow, but the 4f levels that are left out, above all Pr's and Tb's, can really lie inside a wide gap, and make the real one narrower still."], "values": {"mean_charges_e": {"Rb": 0.8, "Tm": 1.99, "S": -1.39}, "mean_basin_volumes_Å3": {"Rb": 26.6, "Tm": 14.5, "S": 31.5}}, "structure": {"cell": {"a": 3.978, "c": 22.794}, "sites": [["Rb", "3a", 0, 0, 0], ["Tm", "3b", 0, 0, 0.5], ["S", "6c", 0, 0, 0.2304]], "relaxed_in": "r²SCAN+rVV10", "starting_structure": "a measured one from the Crystallography Open Database"}, "ground_state": {"method": "r²SCAN+rVV10", "program": "our DFT code", "energy_above_hull_meV_per_atom": 0, "magnetic_order_without_4f_moments": "none"}, "run_times": {"this_property": ["Our DFT code, r²SCAN+rVV10 single point with Bader charges (4 atoms, 400 k-points): 7 s on 4 vCPUs (AMD EPYC)."]}}